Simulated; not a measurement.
{"formula": "Ti6IrZn", "space_group": "Pm-3", "property": "orbital make-up of the electronic states", "method": {"name": "r²SCAN, with Löwdin's projections of the states", "program": "our DFT code", "known_error": "In our tests on 61 crystals, our DFT code and VASP agreed within 0.05 eV on a centre and 1 point on a share nine times in ten, but another choice of orbitals often changes a share by 10 to 60% of itself, and typically moves a centre by 0.1 eV, or by 0.3 for an early metal's d and 0.7 for a metal's p."}, "notes": ["Our DFT code projects the states on free atoms' orbitals, made orthogonal by Löwdin's method, and our own script averages over energy, so counts and shares are approximate.", "A shell's centre is the mean energy of the middle 80% of its filled states, over all its element's atoms, and its marks are the means around their 10% and 90% points. Its count includes its share of the bonds, so a formally empty shell has one too.", "In our tests against measurement (in arXiv:1505.05245 and arXiv:2007.11150), r²SCAN put the d states of Zn and Cd 1.6 to 3.2 eV too high.", "Energies are from the Fermi level, and states are counted down to −12 eV, or −17 for Ti 3d and Zn 3d. A shell may have gaps between its marks, so its centre is a mean and needn't be a level. Weight in a distant band can pull a mark far out, and the centre too.", "Densities of states are of both spins, and are converged to about 5%, except beside narrow peaks and in dips. Those at the Fermi level are averaged over about 0.1 eV, so beside a steep edge they take in its tail.", "The rest of the states lies in shells that aren't named, such as most elements' outer s, or in no orbital, as between the atoms. Most metals' empty p shells aren't projected on, so their neighbours' counts and shares take in part of that weight.", "These states are calculated without spin–orbit coupling, which would split Ir 5d.", "The remaining notes are on the crystal's structure and ground state.", "r²SCAN can give a metal moments that are too large, or that the real one lacks, and can choose the wrong order."], "caution": "The crystal's structure or ground state is in some doubt; see the notes after the results.", "structure": {"cell": {"a": 5.029}, "sites": [["Ti", "6f", 0.2499, 0, 0.5], ["Ir", "1a", 0, 0, 0], ["Zn", "1b", 0.5, 0.5, 0.5]], "relaxed_in": "r²SCAN", "starting_structure": "a calculated one from the Open Quantum Materials Database"}, "values": {"filled_shells": {"Ti 3d": {"electrons_per_atom": 3.0, "centre_eV": -1.39, "lower_mark_eV": -3.7, "upper_mark_eV": -0.3}, "Ir 5d": {"electrons_per_atom": 8.0, "centre_eV": -3.17, "lower_mark_eV": -3.8, "upper_mark_eV": -1.5}, "Zn 3d": {"electrons_per_atom": 9.9, "centre_eV": -7.11, "lower_mark_eV": -7.2, "upper_mark_eV": -7.1}}, "states_at_the_fermi_level_per_eV_per_atom": 0.75, "mean_states_per_eV_per_atom_in_ranges_from_the_fermi_level": {"−1.5 to 0 eV": 1.28, "−0.3 to 0 eV": 0.88, "0 to 0.3 eV": 0.74, "0 to 1.5 eV": 1.04}, "shares_at_the_fermi_level_percent": {"Ti 3d": 83, "Ir 5d": 4, "Zn 3d": 1, "the rest": 12}, "states_at_the_fermi_level_per_eV_per_atom_of_its_element": {"Ti 3d": 0.83, "Ir 5d": 0.24, "Zn 3d": 0.03}}, "ground_state": {"method": "r²SCAN", "program": "our DFT code", "energy_above_hull_meV_per_atom": 16, "magnetic_order": "ferromagnetic", "kind_of_order_is_decided_in_this_method": false}, "notes_on_the_results": {"notes": ["Within 1.5 eV of the Fermi level the density of states, per eV and atom and averaged over about 0.1 eV, is highest (1.70) at −1.10 eV. It stays above half of that from −1.53 to −0.18 eV, which reaches beyond those 1.5 eV. Within 1.5 eV of the Fermi level it is lowest (0.64) at +0.10 eV.", "The remaining notes are on the crystal's structure and ground state.", "The magnetic order is undecided, since the lowest states are too close to rank with confidence."]}, "run_times": {"this_property": ["Our DFT code, r²SCAN single point with density of states (8 atoms, 7×7×7 k-mesh, 13×13×13 k-mesh for the density of states, spin-polarised): 38 s on 16 vCPUs (AMD EPYC)."]}}